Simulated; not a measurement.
{"material": "WNi₄ on diamond(001)", "family": "contacts to diamond", "design": {"semiconductor": "diamond", "face": "(001)", "contact": "WNi4", "termination": null}, "name": "WNi₄ on diamond(001)", "semiconductor": "diamond", "semiconductor_face": "(001)", "contact": "WNi4", "contact_structure": "relaxed from COD 1523560", "contact_space_group": "I4/m", "spin": "none, so any magnetic order is left out", "terminating_element": null, "segregated_element": null, "method": "Periodic cells of alternating semiconductor and contact, each with two interfaces and its own orientation of the contact, which takes the strain. The learned potential PET-MAD chose each cell's endings and arrangement. Our DFT code then relaxed all but the semiconductor's middle in r²SCAN (PAW, 480 eV). A barrier joins r²SCAN's Fermi level to the bulk's HSE06 band edges through the electrostatic potential in that middle, with spin–orbit coupling in the valence edge. It and the interface energy are means of the cell's two interfaces. The interface energy is against the bulk semiconductor and the strained contact, whose strain energy is the learned potential's, at the chemical potentials given, which are in the middle of any range that is left free, and against the pure element for any added atoms. That with no reservoir has each cell at the potentials that favour it least, of those that the two crystals allow. A relaxation has settled once its forces are under 0.12 eV/Å and the next step promises under 0.03 eV, or once they are under 0.35 eV/Å and two steps have gained under 0.03 eV.", "check_against_measurements": {"summary": "This method failed its comparison with measurements on such contacts. Against published hole barriers of 38 contacts on bare or terminated diamond, it was 0.62 eV off (root mean square), and 0.31 eV too high on average. The difference between two contacts or terminations was 0.66 eV off, which ties with the 0.67 eV of predicting none. Compounds and interface energies are unchecked. That comparison came before terminated faces were made to keep their order, and a rerun of most of those cases was no better. The calculated gap is 5.30 eV, against a measured 5.47 (as quoted by Baumann and Nemanich, Journal of Applied Physics 83, 2072, 1998). So these values are this method's, and aren't known to be a real contact's.", "properties": {}}, "notes": ["with one cell, the barrier is that of the arrangement found, and another search could give a different one", "every interface is clean and at 0 K; the search lets the outer 3 to 4 Å of each crystal mix, which for a reactive metal can take up most or all of the contact, as that may be only 11 Å thick", "the search is short and can miss the lowest arrangement, and the barriers have no image lowering or band bending", "the k-mesh is shifted to leave out the zone's centre, so states at a band's very edge aren't sampled; a negative barrier means that the Fermi level lies in the band, and its size is rough", "VASP supplied the band edges' small steps from the k-mesh to the true extrema, and the spin–orbit shift"], "electron_barrier_eV": 4.38, "hole_barrier_eV": 0.91, "hse06_band_gap_eV": 5.3, "interface_energy_J_per_m2": 3.02, "interface_energy_with_no_reservoir_J_per_m2": 3.02, "values_are": "means over the cells", "cells_without_a_result": 0, "barrier_standard_error_eV": 0.14, "barrier_standard_error_is": "from the 0.14 eV by which such a contact's cells usually scatter", "chemical_potentials_against_the_elements_eV": {"C": 0.0, "W": -0.15, "Ni": -0.04}, "cells": [{"contact_face": "(001)", "contact_strains_percent": [-0.9, -0.9], "area_angstrom2": 31.7, "formula": "C100Ni32W8", "electron_barrier_eV": 4.38, "hole_barrier_eV": 0.91, "interface_energy_J_per_m2": 3.02, "k_mesh": [6, 6, 1], "largest_force_eV_per_angstrom": 0.184, "relaxation_settled": true, "thickest_mixed_layer_angstrom": 0.0, "contact_atoms": 40, "contact_atoms_over_3.6_angstrom_from_the_semiconductors": 20, "structure_from_the_learned_potential": {"lattice_angstrom": [[-5.035, -2.518, 0.0], [2.518, -5.035, 0.0], [-1.261, -0.013, 32.423]], "species": ["W", "Ni", "Ni", "Ni", "Ni", "W", "Ni", "Ni", "Ni", "Ni", "C", "C", "C", "C", "C", "C", "C", "C", "C", "C", "C", "C", "C", "C", "C", "C", "C", "C", "C", "C", "C", "C", "C", "C", "C", "C", "C", "C", "C", "C", "C", "C", "C", "C", "C", "C", "C", "C", "C", "C", "C", "C", "C", "C", "C", "C", "C", "C", "C", "C", "C", "C", "C", "C", "C", "C", "C", "C", "C", "C", "C", "C", "C", "C", "C", "C", "C", "C", "C", "C", "C", "C", "C", "C", "C", "C", "C", "C", "C", "C", "C", "C", "C", "C", "C", "C", "C", "C", "C", "C", "C", "C", "C", "C", "C", "C", "C", "C", "C", "C", "Ni", "Ni", "Ni", "Ni", "W", "Ni", "Ni", "Ni", "Ni", "W", "W", "Ni", "Ni", "Ni", "Ni", "W", "Ni", "Ni", "Ni", "Ni", "W", "Ni", "Ni", "Ni", "Ni", "W", "Ni", "Ni", "Ni", "Ni"], "cartesian_positions_angstrom": [[0.004, -2.516, -11.358], [-2.484, -2.541, -11.314], [-2.545, -5.012, -11.314], [-0.032, -0.032, -11.306], [0.038, -4.999, -11.307], [-1.255, -6.293, -9.643], [-3.74, -3.842, -9.466], [-1.289, -3.709, -9.465], [-1.281, -1.248, -9.421], [1.286, -3.785, -9.421], [-3.768, -5.031, -7.996], [-1.266, -2.516, -7.994], [1.259, -5.033, -7.985], [-3.781, -2.529, -7.974], [-1.245, -5.02, -7.975], [0.002, -2.512, -7.148], [-5.038, -2.528, -7.132], [-2.518, -2.523, -7.131], [0.008, -5.019, -7.128], [-2.512, -5.022, -7.137], [-0.012, -1.262, -6.215], [-2.521, -3.775, -6.22], [-0.006, -6.291, -6.227], [0.002, -3.767, -6.223], [-2.517, -6.291, -6.229], [-1.263, -3.771, -5.343], [-3.778, -3.775, -5.333], [1.261, -3.77, -5.346], [-1.274, -1.258, -5.334], [-1.261, -6.295, -5.34], [1.26, -5.027, -4.448], [-1.258, -5.033, -4.454], [-3.777, -5.037, -4.446], [-3.778, -2.514, -4.443], [-1.257, -2.519, -4.444], [0.0, -5.036, -3.561], [0.0, -2.518, -3.561], [0.0, 0.0, -3.561], [-2.518, -5.036, -3.561], [-2.518, -2.518, -3.561], [0.0, -3.777, -2.67], [0.0, -1.259, -2.67], [-2.518, -6.294, -2.67], [-2.518, -3.777, -2.67], [-2.518, -1.259, -2.67], [-1.259, -1.259, -1.78], [1.259, -3.777, -1.78], [-3.777, -3.777, -1.78], [-1.259, -6.294, -1.78], [-1.259, -3.777, -1.78], [1.259, -5.036, -0.89], [1.259, -2.518, -0.89], [-3.777, -2.518, -0.89], [-1.259, -5.036, -0.89], [-1.259, -2.518, -0.89], [0.0, -2.518, 0.0], [0.0, 0.0, 0.0], [-2.518, -5.036, 0.0], [-2.518, -2.518, 0.0], [0.0, -5.036, 0.0], [0.0, -1.259, 0.89], [-2.518, -6.294, 0.89], [-2.518, -3.777, 0.89], [-2.518, -1.259, 0.89], [0.0, -3.777, 0.89], [1.259, -3.777, 1.78], [-3.777, -3.777, 1.78], [-1.259, -6.294, 1.78], [-1.259, -3.777, 1.78], [-1.259, -1.259, 1.78], [1.259, -2.518, 2.67], [-3.777, -2.518, 2.67], [-1.259, -5.036, 2.67], [-1.259, -2.518, 2.67], [1.259, -5.036, 2.67], [2.518, -5.036, 3.561], [-2.518, -5.036, 3.561], [-2.518, -2.518, 3.561], [0.0, -5.036, 3.561], [0.0, -2.518, 3.561], [-2.512, -1.261, 4.45], [-2.514, -6.296, 4.446], [-0.001, -1.258, 4.448], [-0.001, -3.774, 4.448], [-2.52, -3.774, 4.446], [-1.256, -1.265, 5.34], [1.261, -3.785, 5.334], [-3.778, -3.777, 5.337], [-1.263, -3.78, 5.334], [-1.256, -6.297, 5.337], [1.265, -5.041, 6.228], [-1.26, -5.035, 6.228], [-3.772, -2.518, 6.235], [1.263, -2.526, 6.226], [-1.256, -2.524, 6.228], [0.002, -5.049, 7.104], [2.522, -5.04, 7.115], [-2.52, -5.051, 7.114], [0.003, -2.529, 7.111], [-2.511, -2.528, 7.115], [0.011, -1.259, 8.012], [-0.0, -3.797, 8.015], [-2.515, -3.797, 8.014], [0.013, -6.296, 8.019], [-2.513, -6.302, 8.034], [-1.263, -3.8, 8.86], [-1.24, -1.246, 8.86], [-3.77, -3.783, 8.872], [-1.245, -6.294, 8.88], [1.255, -3.783, 8.88], [-3.746, -2.531, 10.309], [1.235, -2.517, 10.31], [1.229, -4.975, 10.354], [-1.222, -5.106, 10.356], [-1.256, -2.522, 10.527], [0.037, -1.233, 12.194], [-2.55, -3.818, 12.194], [-0.029, -6.279, 12.2], [0.032, -3.808, 12.201], [-2.514, -6.303, 12.246], [-1.256, -2.526, 13.97], [1.252, -2.52, 13.991], [-3.766, -2.534, 13.992], [-1.249, -5.031, 13.991], [1.254, -5.055, 13.99], [-2.515, -6.303, 15.772], [-0.001, -6.297, 15.764], [0.004, -3.794, 15.765], [0.009, -1.266, 15.765], [-2.523, -3.787, 15.765], [-1.257, -2.527, 17.539], [1.258, -2.521, 17.547], [-3.773, -2.536, 17.548], [-1.25, -5.043, 17.548], [1.254, -5.047, 17.548], [-2.516, -6.305, 19.341], [-0.007, -6.3, 19.32], [0.01, -3.794, 19.32], [0.009, -1.258, 19.322], [-2.524, -3.798, 19.322]]}, "structure_relaxed_in_r2scan": {"lattice_angstrom": [[-5.035, -2.518, 0.0], [2.518, -5.035, 0.0], [-1.257, -0.001, 32.456]], "species": ["W", "Ni", "Ni", "Ni", "Ni", "W", "Ni", "Ni", "Ni", "Ni", "C", "C", "C", "C", "C", "C", "C", "C", "C", "C", "C", "C", "C", "C", "C", "C", "C", "C", "C", "C", "C", "C", "C", "C", "C", "C", "C", "C", "C", "C", "C", "C", "C", "C", "C", "C", "C", "C", "C", "C", "C", "C", "C", "C", "C", "C", "C", "C", "C", "C", "C", "C", "C", "C", "C", "C", "C", "C", "C", "C", "C", "C", "C", "C", "C", "C", "C", "C", "C", "C", "C", "C", "C", "C", "C", "C", "C", "C", "C", "C", "C", "C", "C", "C", "C", "C", "C", "C", "C", "C", "C", "C", "C", "C", "C", "C", "C", "C", "C", "C", "Ni", "Ni", "Ni", "Ni", "W", "Ni", "Ni", "Ni", "Ni", "W", "W", "Ni", "Ni", "Ni", "Ni", "W", "Ni", "Ni", "Ni", "Ni", "W", "Ni", "Ni", "Ni", "Ni", "W", "Ni", "Ni", "Ni", "Ni"], "cartesian_positions_angstrom": [[-0.002, -2.517, -11.362], [-2.515, -2.544, -11.34], [-2.524, -5.008, -11.34], [-0.027, -0.038, -11.318], [0.024, -4.996, -11.318], [-1.26, -6.294, -9.667], [-3.746, -3.834, -9.495], [-1.293, -3.719, -9.495], [-1.317, -1.258, -9.448], [1.314, -3.777, -9.448], [-3.769, -5.034, -7.999], [-1.27, -2.518, -7.999], [1.258, -5.035, -7.991], [-3.786, -2.504, -7.971], [-1.253, -5.048, -7.971], [-0.002, -2.521, -7.155], [-5.039, -2.521, -7.137], [-2.524, -2.528, -7.135], [0.002, -5.03, -7.138], [-2.515, -5.025, -7.135], [-0.002, -1.263, -6.234], [-2.517, -3.776, -6.219], [-0.0, -6.295, -6.225], [0.004, -3.775, -6.229], [-2.517, -6.293, -6.224], [-1.257, -3.774, -5.341], [-3.78, -3.777, -5.344], [1.259, -3.775, -5.342], [-1.256, -1.262, -5.346], [-1.259, -6.296, -5.341], [1.259, -5.037, -4.452], [-1.258, -5.035, -4.45], [-3.777, -5.035, -4.449], [-3.777, -2.52, -4.449], [-1.259, -2.516, -4.448], [0.0, -5.036, -3.561], [0.0, -2.518, -3.561], [0.0, 0.0, -3.561], [-2.518, -5.036, -3.561], [-2.518, -2.518, -3.561], [0.0, -3.777, -2.67], [0.0, -1.259, -2.67], [-2.518, -6.294, -2.67], [-2.518, -3.777, -2.67], [-2.518, -1.259, -2.67], [-1.259, -1.259, -1.78], [1.259, -3.777, -1.78], [-3.777, -3.777, -1.78], [-1.259, -6.294, -1.78], [-1.259, -3.777, -1.78], [1.259, -5.036, -0.89], [1.259, -2.518, -0.89], [-3.777, -2.518, -0.89], [-1.259, -5.036, -0.89], [-1.259, -2.518, -0.89], [0.0, -2.518, 0.0], [0.0, 0.0, 0.0], [-2.518, -5.036, 0.0], [-2.518, -2.518, 0.0], [0.0, -5.036, 0.0], [0.0, -1.259, 0.89], [-2.518, -6.294, 0.89], [-2.518, -3.777, 0.89], [-2.518, -1.259, 0.89], [0.0, -3.777, 0.89], [1.259, -3.777, 1.78], [-3.777, -3.777, 1.78], [-1.259, -6.294, 1.78], [-1.259, -3.777, 1.78], [-1.259, -1.259, 1.78], [1.259, -2.518, 2.67], [-3.777, -2.518, 2.67], [-1.259, -5.036, 2.67], [-1.259, -2.518, 2.67], [1.259, -5.036, 2.67], [2.518, -5.036, 3.561], [-2.518, -5.036, 3.561], [-2.518, -2.518, 3.561], [0.0, -5.036, 3.561], [0.0, -2.518, 3.561], [-2.514, -1.259, 4.451], [-2.514, -6.294, 4.45], [0.001, -1.26, 4.451], [-0.001, -3.777, 4.451], [-2.521, -3.775, 4.451], [-1.255, -1.259, 5.342], [1.261, -3.776, 5.335], [-3.778, -3.778, 5.344], [-1.262, -3.779, 5.338], [-1.256, -6.294, 5.338], [1.26, -5.032, 6.231], [-1.258, -5.037, 6.232], [-3.774, -2.514, 6.233], [1.258, -2.524, 6.234], [-1.258, -2.52, 6.231], [0.002, -5.036, 7.111], [2.521, -5.033, 7.117], [-2.519, -5.04, 7.118], [-0.002, -2.515, 7.115], [-2.515, -2.52, 7.114], [0.002, -1.251, 8.029], [-0.004, -3.785, 8.025], [-2.52, -3.784, 8.027], [0.003, -6.286, 8.026], [-2.518, -6.296, 8.044], [-1.266, -3.764, 8.861], [-1.252, -1.272, 8.861], [-3.776, -3.777, 8.881], [-1.251, -6.294, 8.889], [1.249, -3.778, 8.889], [-3.72, -2.519, 10.338], [1.202, -2.517, 10.338], [1.226, -4.978, 10.385], [-1.227, -5.093, 10.385], [-1.259, -2.518, 10.557], [0.025, -1.221, 12.208], [-2.543, -3.816, 12.208], [-0.005, -6.268, 12.229], [0.004, -3.804, 12.229], [-2.518, -6.295, 12.252], [-1.259, -2.518, 14.014], [1.252, -2.524, 13.999], [-3.769, -2.513, 13.999], [-1.261, -5.038, 13.998], [1.261, -5.034, 13.998], [-2.518, -6.295, 15.799], [0.002, -6.292, 15.78], [-0.002, -3.781, 15.78], [0.01, -1.263, 15.775], [-2.528, -3.774, 15.775], [-1.259, -2.519, 17.546], [1.261, -2.515, 17.565], [-3.779, -2.522, 17.565], [-1.248, -5.04, 17.571], [1.249, -5.033, 17.571], [-2.518, -6.295, 19.331], [-0.007, -6.3, 19.346], [0.007, -3.772, 19.346], [-0.002, -1.262, 19.347], [-2.515, -3.776, 19.348]]}}], "run_times": ["structure search with the learned potential PET-MAD, 2 runs (140 to 141 atoms): 1,033 to 1,333 s each on 16 vCPUs (AMD EPYC).", "r²SCAN relaxation in our DFT code (140 atoms): 240 s on 16 vCPUs (Intel Xeon).", "r²SCAN single point in our DFT code (140 atoms): 610 s on 16 vCPUs (AMD EPYC)."]}